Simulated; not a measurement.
{"formula": "Rb2KSbBr6", "space_group": "P2_1/c", "property": "Mössbauer parameters", "of": {"nucleus": "121Sb"}, "method": {"name": "r²SCAN+rVV10", "program": "dft", "known_error": "In our tests its isomer shifts missed 16 measured ones by 0.5 mm/s on average, and its quadrupole couplings missed 83 measured ones of various elements, three of them Sb's, by 10% in the median."}, "notes": ["The parameters are for atoms at rest. Velocities are for the γ ray of 37.13 keV. The coupling is eQVzz, for the ground level's tabulated quadrupole moment Q of −543 mb (Stone, IAEA, INDC(NDS)-0833, 2021).", "The isomer shift is against InSb, from the density at the nucleus by a straight line that is fitted to the measured shifts of 16 sites. In our tests that line put InSb itself at +0.47 mm/s, and not at zero. How well it ranks similar crystals hasn't been tested.", "Spin–orbit coupling is left out, which can move the gradients at and beside Sb. In our tests it moved some heavy elements' by next to nothing, and Bi's in Bi₂Se₃ by over half.", "The remaining notes are on the crystal's structure and ground state.", "The gap of a halide in r²SCAN+rVV10 is typically 25 to 35% too narrow, by our tests.", "With spin–orbit coupling a gap in r²SCAN+rVV10 is usually too narrow, so it needn't be nearer the real one than the gap without."], "structure": {"cell": {"a": 7.624, "b": 8.465, "c": 13.573, "beta": 123.5}, "sites": [["Rb", "4e", 0.2141, 0.0922, 0.7523], ["K", "2a", 0, 0, 0], ["Sb", "2d", 0.5, 0, 0.5], ["Br", "4e", 0.1416, 0.1701, 0.4486], ["Br", "4e", 0.2826, 0.7103, 0.4435], ["Br", "4e", 0.3795, 0.0313, 0.2652]], "relaxed_in": "r²SCAN+rVV10", "starting_structure": "a calculated one from the Alexandria database"}, "values": {"sites": {"Sb": {"isomer_shift_mm_per_s": -9.89, "quadrupole_coupling_mm_per_s": -0.6, "Vzz_1e21_V_per_m2": 1.38, "asymmetry": 0.31, "Vzz_axis": "towards a neighbouring Br"}}}, "ground_state": {"method": "r²SCAN+rVV10", "program": "dft", "energy_above_hull_meV_per_atom": 16, "magnetic_order": "none"}, "notes_on_the_results": {"notes": ["By Löwdin's projections, Sb's valence shell holds 1.97 s and 2.09 p electrons, of which the p orbital along the axis of Vzz holds 0.69 electrons, and the two across it 0.70 each on average. These counts move charge from anions to cations, so they compare only between sites with like neighbours, and to about 0.03 electron. In our tests an imbalance of under 0.2 electron followed the gradient poorly. In a few test crystals an s electron was worth about −19 mm/s of shift, and a p electron +1."]}, "run_times": {"this_property": ["r²SCAN+rVV10 single point with electric field gradients (20 atoms, 60 k-points): 27 s on 16 vCPUs (Intel Xeon).", "r²SCAN+rVV10 single point (20 atoms, 60 k-points): 13 s on 16 vCPUs (AMD EPYC).", "Together these used 11 vCPU-minutes."]}}